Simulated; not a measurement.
{"formula": "SrGaAsO", "space_group": "P6_3mc", "property": "elastic stiffness", "method": {"name": "r²SCAN, from the stresses under strains of about 1% with the atoms relaxed, at 0 K", "program": "dft", "known_error": "In our tests of r²SCAN on semiconductors and insulators without moments, the bulk modulus was typically 6% from the measured one (167 crystals), and the shear modulus 4%, mostly too high (57)."}, "notes": ["The constants are the independent ones, in Voigt's notation, with x along a and y in the plane of a and b.", "The first three moduli are a polycrystal's, as Hill's means of Reuss's and Voigt's bounds, and they give the sound speeds and the Debye temperature. The hydrostatic bulk modulus is a single crystal's, in the limit of zero pressure. The minimum conductivity is Cahill's estimate of what vibrations alone would carry in the same solid fully disordered, at high temperature, and isn't the crystal's.", "An elastically stable crystal can still have unstable vibrations.", "The remaining notes are on the crystal's structure and ground state.", "The gap in r²SCAN is typically 20 to 30% too narrow, by our tests."], "structure": {"cell": {"a": 4.024, "c": 11.828}, "sites": [["Sr", "2b", "1/3", "2/3", 0], ["Ga", "2a", 0, 0, 0.2206], ["As", "2b", "1/3", "2/3", 0.2951], ["O", "2a", 0, 0, 0.0636]], "relaxed_in": "r²SCAN", "starting_structure": "a calculated one from the Alexandria database"}, "values": {"bulk_modulus_GPa": 65.2, "shear_modulus_GPa": 38.4, "young_modulus_GPa": 96.4, "poisson_ratio": 0.25, "elastically_stable": true, "elastic_constants_GPa": {"C11": 133, "C12": 48.0, "C13": 34.9, "C33": 96.3, "C44": 34.9}, "density_g_per_cm3": 4.97, "hydrostatic_bulk_modulus_GPa": 64.1, "bulk_modulus_bounds_GPa": [64.1, 66.4], "shear_modulus_bounds_GPa": [38.2, 38.7], "universal_anisotropy_index": 0.11, "bulk_over_shear_modulus": 1.7, "young_moduli_along_x_y_z_GPa": [110, 110, 82.8], "linear_compressibilities_along_x_y_z_per_TPa": [4.1, 4.1, 7.41], "longitudinal_sound_speed_km_per_s": 4.84, "transverse_sound_speed_km_per_s": 2.78, "mean_sound_speed_km_per_s": 3.09, "debye_temperature_K": 335, "minimum_lattice_thermal_conductivity_W_per_m_K": 0.77}, "ground_state": {"method": "r²SCAN", "program": "dft", "energy_above_hull_meV_per_atom": 0, "magnetic_order": "none"}, "run_times": {"this_property": ["r²SCAN relaxation in a fixed cell for the elastic constants, 2 runs (8 atoms, 147 k-points, 4 steps): 20 to 22 s each on 4 vCPUs (AMD EPYC).", "r²SCAN relaxation in a fixed cell for the elastic constants, 2 runs (8 atoms, 147 k-points): 16 s (5 steps) and 18 s (4 steps) on 16 vCPUs (AMD EPYC).", "Together these used 12 vCPU-minutes."]}}